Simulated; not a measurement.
{"formula": "C5H11MnNO6", "space_group": "Cc", "property": "surface energy and band edges", "of": {"face": "(2 0 -1)", "terminations": ["H, with HO at 0.70 Å, CH2 (out of C2H2) at 0.94 Å, H at 1.25 Å, CH at 1.38 Å, CO at 1.65 Å, CH at 1.79 Å, HNO (out of H2NO) at 2.02 Å and H at 2.39 Å beneath it as cut", "H (out of H2NO), with O at 0.77 Å, C (out of C2H2) at 0.91 Å and O at 2.02 Å beneath it as cut"]}, "method": {"name": "r²SCAN+U+rVV10 (U = 1.7 eV on Mn) on a slab", "program": "dft"}, "notes": ["The cut isn't flat, but goes round some atoms.", "The cut breaks 4.6 Mn–O (2.16 to 2.20 Å) bonds per nm², for the two new faces together.", "The slab's two sides differ, so its energy and stress are their means, and any pair of numbers is in the order of the terminations.", "With a U, the d or f electrons at a face may have several states, and no other was sought.", "The slab is bare and stoichiometric. A learned potential (PET-OMat) chose its cut.", "The remaining notes are on the crystal's structure and ground state.", "In our tests on oxides of divalent Mn or Ni, the gap in r²SCAN with a U was mostly too narrow, by up to 1.8 eV.", "r²SCAN+U+rVV10 can choose the wrong magnetic order, or give one to a crystal that really has none."], "caution": "Some of these results are doubtful; see the notes after them.", "structure": {"cell": {"a": 14.338, "b": 8.313, "c": 8.728, "beta": 121.8}, "sites": [["N", "4a", 0.0039, 0.1976, 0.0073], ["H", "4a", 0.0116, 0.3926, 0.8612], ["H", "4a", 0.0631, 0.2072, 0.8339], ["H", "4a", 0.0535, 0.336, 0.5186], ["H", "4a", 0.114, 0.3622, 0.199], ["H", "4a", 0.1129, 0.1676, 0.2863], ["H", "4a", 0.1766, 0.1968, 0.1595], ["H", "4a", 0.2701, 0.0425, 1.0295], ["H", "4a", 0.2964, 0.4369, 0.4468], ["H", "4a", 0.4179, 0.2626, 0.2275], ["H", "4a", 0.4418, 0.2531, 0.5212], ["H", "4a", 0.4914, 0.4265, 0.49], ["Mn", "4a", 0.3025, 0.2514, 0.7679], ["C", "4a", 0.0544, 0.2031, 0.5201], ["C", "4a", 0.1094, 0.2331, 0.1755], ["C", "4a", 0.2655, 0.4752, 0.005], ["C", "4a", 0.3298, 0.0281, 0.514], ["C", "4a", 0.4984, 0.2368, 0.3451], ["O", "4a", 0.1448, 0.1317, 0.6037], ["O", "4a", 0.2515, 0.3331, 0.948], ["O", "4a", 0.2467, 0.4752, 0.622], ["O", "4a", 0.3572, 0.1644, 0.5899], ["O", "4a", 0.3663, 0.03, 0.9237], ["O", "4a", 0.4629, 0.3682, 0.9358]], "relaxed_in": "r²SCAN+U+rVV10 (U = 1.7 eV on Mn)", "starting_structure": "a measured one from the Crystallography Open Database", "slab": {"atoms": 144, "thickness_A": 20.3, "surface_cell": {"a": 8.31, "b": 8.88, "gamma": 62.1}}}, "values": {"mean_surface_energy_J_per_m2": null, "ionisation_energy_eV": null, "electron_affinity_eV": null}, "ground_state": {"method": "r²SCAN+U+rVV10", "program": "dft", "energy_above_hull_meV_per_atom": 120, "magnetic_order": "antiferromagnetic"}, "notes_on_the_results": {"notes": ["As cut, the slab has an electric field inside, from a polar cut or from charge that passes between its sides, and it wasn't relaxed. Another termination of this face needn't have one. Such a field tilts a slab's levels, and makes its energy depend on its thickness. So its figures are unreliable, and none is given as a value.", "The remaining notes are on the crystal's structure and ground state.", "In rougher runs, whose k-points may differ, another magnetic order lies only 2.3 meV per Mn above the one that is given, and has a gap in r²SCAN+U+rVV10 that is about 0.4 eV narrower."], "on_the_method": {"known_error": "None applies, since it gives no value."}}, "run_times": {"this_property": ["The learned potential PET-OMat, first guess at the structure, which DFT may not use (48 atoms): 16 s on 4 vCPUs (AMD EPYC).", "The learned potential PET-OMat, screening and relaxations of candidate slabs, 8 runs: from 12 s (at most 96 atoms) to 18 min (at most 200 atoms, 7 faces) on 16 vCPUs, summing to 65 min.", "r²SCAN+U+rVV10 single point, 20 runs (spin-polarised): from 15 s (48 atoms, 36 k-points) to 28 min (144 atoms, 49 k-points, cell with vacuum) on 16 vCPUs (AMD EPYC), summing to 76 min.", "r²SCAN+U+rVV10 single point with band energies (48 atoms, 16 k-points, bands at 1 k-point, spin-polarised): 14 s on 16 vCPUs (AMD EPYC).", "HSE06 single point with band energies (48 atoms, 16 k-points, bands at 3 k-points, spin-polarised): 75 s on 16 vCPUs (AMD EPYC).", "Together these used 38 vCPU-hours.", "These runs were for 9 cuts of its faces together."]}}